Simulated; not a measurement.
{"formula": "Ru2I5Br", "space_group": "Amm2", "property": "Mössbauer parameters", "of": {"nucleus": "99Ru"}, "method": {"name": "r²SCAN+rVV10", "program": "dft", "known_error": "In our tests its isomer shifts missed 11 measured ones by 0.06 mm/s on average, of a range of 1.9."}, "notes": ["The parameters are for atoms at rest. Velocities are for the γ ray of 89.4 keV. The coupling is eQVzz, for the excited level's tabulated quadrupole moment Q of +231 mb (Stone, IAEA, INDC(NDS)-0833, 2021).", "The isomer shift is against Ru metal, from the density at the nucleus by a straight line that is fitted to the measured shifts of 11 sites. Four of those are complex ions, which we calculated in salts of our own choice. We haven't compared this nucleus's calculated couplings with measured ones.", "Spin–orbit coupling is left out, which can move the gradients at and beside I. In our tests it moved some heavy elements' by next to nothing, and Bi's in Bi₂Se₃ by over half.", "The remaining notes are on the crystal's structure and ground state.", "The ground state's two gaps alone don't show whether spin–orbit coupling has inverted the bands."], "caution": "The crystal's structure or ground state is in some doubt; see the notes after the results.", "structure": {"cell": {"a": 6.149, "b": 12.091, "c": 6.877}, "sites": [["Ru", "4c", 0.2778, 0, 0], ["I", "2a", 0, 0, 0.3046], ["I", "4d", 0, 0.1513, 0.8413], ["I", "4e", 0.5, 0.1611, 0.1673], ["Br", "2b", 0.5, 0, 0.6962]], "relaxed_in": "r²SCAN+rVV10", "starting_structure": "a calculated one from the Open Quantum Materials Database"}, "values": {"sites": {"Ru": {"isomer_shift_mm_per_s": -0.7, "quadrupole_coupling_mm_per_s": 1.08, "Vzz_1e21_V_per_m2": 14.0, "asymmetry": 0.12, "Vzz_axis": "along a (towards a neighbouring Ru)"}}}, "ground_state": {"method": "r²SCAN+rVV10", "program": "dft", "energy_above_hull_meV_per_atom": 6, "magnetic_order": "none"}, "notes_on_the_results": {"notes": ["By Löwdin's projections, Ru's d orbitals hold 7.24 electrons, and dxy + dx²−y² − (dxz + dyz)/2 − dz² is +0.41, with z along the axis of Vzz. These counts move charge from anions to cations, so they compare only between sites with like neighbours, and to about 0.03 electron. A positive imbalance makes Vzz more positive, but uneven p orbitals, which aren't counted, often outweigh it.", "The remaining notes are on the crystal's structure and ground state.", "The ground state's bands, in r²SCAN+rVV10, touch or overlap only slightly, and that functional can close a real gap."]}, "run_times": {"this_property": ["r²SCAN+rVV10 single point with electric field gradients, 2 runs (8 atoms): 28 s (720 k-points) and 48 s (1,536 k-points) on 16 vCPUs (Intel Xeon).", "r²SCAN+rVV10 single point (8 atoms, 320 k-points): 89 s on 4 vCPUs (Intel Xeon).", "Together these used 26 vCPU-minutes."]}}